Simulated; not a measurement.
{"formula": "Hf3TiPt2N", "space_group": "Immm", "property": "Bader charges", "method": {"name": "r²SCAN, with Bader's analysis of the density", "program": "our DFT code", "known_error": "In our tests on over 100 crystals, our DFT code's and VASP's mean charges of an element differed by 0.01 e in the median, and by about 0.3 e at most, in perchlorates, where our DFT code's match a calculation with all the electrons."}, "notes": ["A Bader charge is not an oxidation state: in a salt it's usually smaller, and in an alloy it also counts how the atoms share the space.", "Our own script averages the atoms' charges, and gives any maximum of the density on a bond between two like atoms of a non-metal or metalloid to those atoms.", "Electrons between the atoms, as in an electride, count as an atom's unless the density has a maximum there.", "The values leave out spin–orbit coupling."], "values": {"mean_charges_e": {"Hf": 1.81, "Ti": 1.54, "Pt": -2.53, "N": -1.92}, "mean_basin_volumes_Å3": {"Hf": 13.6, "Ti": 9.3, "Pt": 29.2, "N": 11.2}}, "structure": {"cell": {"a": 4.099, "b": 4.298, "c": 13.586}, "sites": [["Hf", "2a", 0, 0, 0], ["Hf", "4j", 0.5, 0, 0.3235], ["Ti", "2c", 0.5, 0.5, 0], ["Pt", "4j", 0.5, 0, 0.1345], ["N", "2d", 0.5, 0, 0.5]], "relaxed_in": "r²SCAN", "starting_structure": "a calculated one from the Alexandria database"}, "ground_state": {"method": "r²SCAN", "program": "our DFT code", "energy_above_hull_meV_per_atom": 106, "magnetic_order": "none"}, "run_times": {"this_property": ["Our DFT code, r²SCAN single point with Bader charges (7 atoms, 768 k-points): 58 s on 4 vCPUs (Intel Xeon)."]}}